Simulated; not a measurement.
{"property": "energy of a planar fault", "host": "Ru", "host_structure": "fcc", "fault": "inclusion of four hexagonally stacked layers on (1 1 1)", "series": ["The inclusion of four hexagonally stacked layers on (1 1 1) in fcc crystals", "Planar faults in fcc Ru"], "definition": "The energy is the excess over the perfect crystal, for each unit of the fault's area. The energy is the whole inclusion's, with both its faces. A negative energy means that the faulted crystal lies below the perfect one.", "method": "r²SCAN, with plane waves and PAW, in a periodic cell of 13 atoms with no vacuum, and one fault in its 28 Å. The stacking defines the structure, so none was searched for. The atoms and the cell relaxed along the normal, keeping the threefold symmetry. The plane waves faded out smoothly about a cutoff of 450 eV, with Gaussian smearing of 0.2 eV, and energies are taken to zero width. It was relaxed on 23×23×2 k-points, and its energy is on 41×41×4. The DFT code's search for lower electronic states ran on each final structure, and included magnetic ones. PBEsol, RPBE and LDA repeated it as single points on r²SCAN's structures, at 360, 360 and 360 eV. The structures were scaled by 0.996 for PBEsol, 1.012 for RPBE and 0.990 for LDA, which brings the pure host to that functional's own volume. There is no spin–orbit coupling, and no vibration or temperature. Neighbours are listed out to 3.27 Å, or to 1.22 times the nearest one's distance if that is more.", "known_errors": "Against measured intrinsic faults in eight fcc metals, three of them from compilations, the median error was 7% (11 mJ/m²) in r²SCAN, 9% in PBEsol and 21% in RPBE. Other stackings weren't checked, nor any hcp metal but Co. Cells half as long again moved 14 faults' energies by 1.2 mJ/m² (0.5%) on average, and at most by 9 (2.5%). A metal's expansion is an estimate, corrected by the finer mesh's stress and a guessed stiffness, and can differ by 0.05 Å from its relaxed structure's.", "fault_energy_mJ_per_m2": {"r2SCAN": -1169, "PBEsol": -1127, "RPBE": -1025, "LDA": -1160}, "agreement": "The methods agree on the sign. They span 144, or 13% of their mean size.", "at_the_fault_r2SCAN": {"energy_for_each_cell_of_the_plane_meV": -452.9, "area_of_that_cell_ang2": 6.21, "on_the_coarser_mesh_mJ_per_m2": -1172, "expansion_along_the_normal_ang": -0.17, "before_relaxing_mJ_per_m2": -1025, "layers_by_cubic_or_hexagonal_stacking": "ccccchhhhcccc", "nearest_inequivalent_atoms": [{"element": "Ru", "height_ang": -5.36, "stacking": "cubic", "neighbours_ang": "3 Ru at 2.652, 6 Ru at 2.677, 3 Ru at 2.698", "bader_charge_e": 0.0}, {"element": "Ru", "height_ang": -3.21, "stacking": "hexagonal", "neighbours_ang": "3 Ru at 2.630, 3 Ru at 2.652, 6 Ru at 2.677", "bader_charge_e": 0.0}, {"element": "Ru", "height_ang": -1.08, "stacking": "hexagonal", "neighbours_ang": "3 Ru at 2.630, 3 Ru at 2.652, 6 Ru at 2.677", "bader_charge_e": 0.0}]}, "perfect_crystal_r2SCAN": {"space_group": "Fm-3m (225)", "unstrained_cell_to_which_the_indices_refer": {"a_ang": 3.786, "b_ang": 3.786, "c_ang": 3.786, "alpha": 90.0, "beta": 90.0, "gamma": 90.0}, "bulk_modulus_at_fixed_shape_and_sites_GPa": 332, "atoms": [{"element": "Ru", "neighbours_ang": "12 Ru at 2.677", "bader_charge_e": 0.0}]}, "structure_r2SCAN": {"space_group": "P-3m1 (164)", "cell_ang": [[2.677, 0.0, 0.0], [1.338, 2.318, 0.0], [0.0, 0.0, 28.241]], "atoms_ang": ["Ru 0.000 0.000 0.079", "Ru 2.677 1.545 2.264", "Ru 1.338 0.773 4.455", "Ru 0.000 0.000 6.628", "Ru 2.677 1.545 8.839", "Ru 1.338 0.773 10.994", "Ru 2.677 1.545 13.123", "Ru 1.338 0.773 15.277", "Ru 2.677 1.545 17.406", "Ru 1.338 0.773 19.561", "Ru 0.000 0.000 21.772", "Ru 2.677 1.545 23.945", "Ru 1.338 0.773 26.136"]}, "run_times": ["r²SCAN relaxation of the perfect crystal, in the DFT code (1 atoms): 14 s on 8 vCPUs (AMD EPYC).", "r²SCAN relaxation of a fault, with single points of it and of the perfect crystal, in the DFT code (13 atoms): 307 s on 16 vCPUs (AMD EPYC).", "PBEsol search for the perfect crystal's volume, in the DFT code (1 atoms): 8 s on 8 vCPUs (AMD EPYC).", "PBEsol single points on r²SCAN's structures, in the DFT code (13 atoms): 101 s on 16 vCPUs (AMD EPYC).", "RPBE search for the perfect crystal's volume, in the DFT code (1 atoms): 7 s on 8 vCPUs (AMD EPYC).", "RPBE single points on r²SCAN's structures, in the DFT code (13 atoms): 110 s on 16 vCPUs (AMD EPYC).", "LDA search for the perfect crystal's volume, in the DFT code (1 atoms): 4 s on 8 vCPUs (AMD EPYC).", "LDA single points on r²SCAN's structures, in the DFT code (13 atoms): 93 s on 16 vCPUs (AMD EPYC)."]}